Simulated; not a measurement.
{"formula": "Ag5Au6Sb", "space_group": "Immm", "property": "plasma frequency and Fermi velocity", "method": {"name": "r²SCAN", "program": "The DFT code and BoltzTraP2 26.3.1", "known_error": "In our tests on 28 metals, its plasma frequencies missed the measured ones by 13% in the median and were mostly too high, most of all in the magnets Fe and FeSn, at 1.7 and 2.6 times the measured."}, "notes": ["BoltzTraP2 interpolated the bands from 3194 irreducible k-points. The sums over the Fermi surface are at 300 K, without spin–orbit coupling. The plasma frequency is Drude's, unscreened. All electrons are taken to have one mean free path λ, which isn't calculated. Correlations that make electrons heavier are left out."], "structure": {"cell": {"a": 4.179, "b": 8.263, "c": 12.535}, "sites": [["Ag", "2a", 0, 0, 0], ["Ag", "4i", 0, 0, 0.3267], ["Ag", "4j", 0.5, 0, 0.1646], ["Au", "4h", 0, 0.2559, 0.5], ["Au", "8l", 0, 0.2474, 0.1688], ["Sb", "2d", 0.5, 0, 0.5]], "relaxed_in": "r²SCAN", "starting_structure": "a calculated one from the Alexandria database"}, "values": {"plasma_frequency_eV": 5.47, "rms_fermi_velocity_1e5_m_per_s": 8.55, "resistivity_times_mean_free_path_1e-16_ohm_m2": 14.9, "lowest_plasma_frequency_eV": 5.04, "highest_plasma_frequency_eV": 5.91, "resistivity_times_mean_free_path_along_best_axis_1e-16_ohm_m2": 13.0, "resistivity_times_mean_free_path_along_worst_axis_1e-16_ohm_m2": 17.6}, "ground_state": {"method": "r²SCAN", "program": "dft", "energy_above_hull_meV_per_atom": 47, "magnetic_order": "none"}, "notes_on_the_results": {"notes": ["The plasma frequency is 5.91 eV along a, 5.42 along b and 5.04 along c, with a root mean square of 5.47. On their own k-mesh, these sums have 0.28 states per eV and atom at the Fermi level.", "The resistivity times λ is 13.0 × 10⁻¹⁶ Ω m² along a, 14.7 along b and 17.6 along c, with a harmonic mean of 14.9."]}, "run_times": {"this_property": ["r²SCAN single point with band energies, 14 runs (12 atoms, 288 k-points): from 19 s (bands at 64 k-points) to 83 s (bands at 638 k-points) on 16 vCPUs, summing to 13 min.", "BoltzTraP2, band interpolation and Boltzmann transport, 4 runs (12 atoms, 6 bands): from 8 s (64 irreducible k-points) to 18 s (1,151 irreducible k-points) on 4 vCPUs (AMD EPYC), summing to 47 s.", "BoltzTraP2, band interpolation and Boltzmann transport (12 atoms, 6 bands, 3,194 irreducible k-points): 54 s on 32 vCPUs (AMD EPYC).", "Together these used 4.1 vCPU-hours."]}}